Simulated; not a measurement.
{"formula": "MgMn2Te4", "space_group": "Fd-3m", "property": "magnetic moments under pressure", "method": {"name": "r²SCAN+rVV10, from cells of slightly less and more volume with the shape and atoms relaxed, at 0 K", "program": "dft", "known_error": "In our tests of r²SCAN on three strongly magnetic metals, the net moment's fall with pressure was within 12% of the measured one in two of them, but three times too small in YFe₂, and in 29 crystals whose d ln m/d ln V was 1 or more, another meta-GGA found no magnetic order in half, and typically differed by a factor of two in the rest."}, "notes": ["The values leave out spin–orbit coupling.", "The remaining notes are on the crystal's structure and ground state.", "r²SCAN+rVV10 can give a metal moments that are too large, or that the real one lacks, and can choose the wrong order."], "caution": "The crystal's structure or ground state is in some doubt; see the notes after the results.", "structure": {"origin_choice": 2, "cell": {"a": 11.702}, "sites": [["Mg", "8a", 0.125, 0.125, 0.125], ["Mn", "16d", 0.5, 0.5, 0.5], ["Te", "32e", 0.2607, 0.2607, 0.2607]], "relaxed_in": "r²SCAN+rVV10", "starting_structure": "a calculated one from the Open Quantum Materials Database"}, "values": {"log_moment_slope_with_log_volume": 0.47, "hydrostatic_bulk_modulus_GPa": 47.6}, "ground_state": {"method": "r²SCAN+rVV10", "program": "dft", "energy_above_hull_meV_per_atom": 67, "magnetic_order": "ferromagnetic"}, "notes_on_the_results": {"notes": ["With 2% less and more volume (steps of 0.02 in ln V), and the shape and atoms relaxed, in the same magnetic order, the pressure changes by +0.99 and −0.91 GPa, which is a bulk modulus of 47.6 GPa.", "The integral of the spin density's size, which is 1.36 μB per atom, changes by −0.95% when squeezed and by +0.95% when stretched, so d ln m/d ln V is 0.47. The net moment doesn't change.", "The remaining notes are on the crystal's structure and ground state.", "The Mn ions lie on a symmetry axis and, by a rough count from the net moment, may have their d level partly filled, and no run started from a Jahn–Teller distortion that alternates from ion to ion. So r²SCAN+rVV10 could have missed a gap that needs such a distortion, or an order of the orbitals or charges."]}, "run_times": {"this_property": ["r²SCAN+rVV10 relaxation in a fixed cell, 3 runs (14 atoms, 6×6×6 k-mesh, spin-polarised): from 13 s (1 step) to 22 s (3 steps) on 16 vCPUs (AMD EPYC), summing to 54 s."]}}